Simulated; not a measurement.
{"formula": "CsAgPuS3", "space_group": "Cmcm", "property": "electric field gradients and quadrupole couplings", "method": {"name": "r²SCAN+rVV10", "program": "dft", "known_error": "In our tests on 74 crystals, none a known magnet or with a U, 83 quadrupole couplings lay typically 10% from the measured ones, but small ones can be far off, and in four salts with nearly degenerate d orbitals Fe's Mössbauer splittings were mostly 1.6 to 3 times too large."}, "notes": ["The gradients are for atoms at rest. Vzz is the tensor's principal value of largest size. A coupling is the size of eQVzz/h, for the isotope's tabulated quadrupole moment Q (Stone, IAEA, INDC(NDS)-0833, 2021). A site's number counts its element's sites in the structure's order.", "Spin–orbit coupling is left out, which can move the gradients at and beside Pu. In our tests it moved some heavy elements' by next to nothing, and Bi's in Bi₂Se₃ by over half.", "The gradients are those of the magnetic state, whose order, uneven filling of the orbitals or slight distortion can give a site a gradient or an asymmetry that the structure's symmetry forbids. Where it makes a site's atoms differ, the largest is given. An NQR line leaves out the hyperfine field of that order, which would split it.", "The remaining notes are on the crystal's structure and ground state.", "A partly filled 5f shell has several states in r²SCAN, and a calculation can end in one that is up to 0.1 eV per atom above the lowest, with another gap and another ranking of the magnetic orders.", "r²SCAN puts the filled 5f levels of plutonium too high and the empty ones too low, so the real gap may be much wider than r²SCAN's.", "r²SCAN+rVV10 can choose the wrong magnetic order, or give one to a crystal that really has none."], "caution": "The crystal's structure or ground state is in some doubt; see the notes after the results.", "structure": {"cell": {"a": 4.115, "b": 15.036, "c": 10.478}, "sites": [["Cs", "4c", 0, 0.2589, 0.25], ["Ag", "4c", 0, 0.5454, 0.25], ["Pu", "4a", 0, 0, 0], ["S", "4c", 0, 0.9459, 0.25], ["S", "8f", 0, 0.384, 0.5373]], "relaxed_in": "r²SCAN+rVV10", "starting_structure": "a calculated one from the Alexandria database"}, "values": {"sites": {"Cs": {"Vzz_1e21_V_per_m2": 7.37, "asymmetry": 0.11, "isotope": "133Cs", "quadrupole_coupling_size_MHz": 0.611, "highest_NQR_line_MHz": 0.131}, "Ag": {"Vzz_1e21_V_per_m2": -4.3, "asymmetry": 0.29}, "Pu": {"Vzz_1e21_V_per_m2": null}, "S1": {"Vzz_1e21_V_per_m2": 4.17, "asymmetry": 0.61, "Vzz_axis": "along a", "isotope": "33S", "quadrupole_coupling_size_MHz": 7.0, "highest_NQR_line_MHz": 3.71}, "S2": {"Vzz_1e21_V_per_m2": 3.88, "asymmetry": 0.04, "Vzz_axis": "towards a neighbouring Ag", "isotope": "33S", "quadrupole_coupling_size_MHz": 6.51, "highest_NQR_line_MHz": 3.26}}}, "ground_state": {"method": "r²SCAN+rVV10", "program": "dft", "energy_above_hull_meV_per_atom": 0, "magnetic_order": "ferromagnetic", "kind_of_order_is_decided_in_this_method": false}, "notes_on_the_results": {"notes": ["In 10²¹ V/m², Vzz comes out as −27.2 (asymmetry 0.71) at Pu. That isn't given as a value, since the f shell may be partly filled, and this calculation can't be relied on for which of its orbitals are filled.", "By Löwdin's projections, S1's p orbital along the axis of Vzz holds 1.51 electrons, and the two across it 1.55 each on average; S2's p orbital along the axis of Vzz holds 1.51 electrons, and the two across it 1.54 each on average. These counts move charge from anions to cations, so they compare only between sites with like neighbours, and to about 0.03 electron. In our tests an imbalance of under 0.2 electron followed the gradient poorly.", "The remaining notes are on the crystal's structure and ground state.", "The ground state's moments on plutonium are the spins alone, without the orbital moments that spin–orbit coupling brings. The real moments on plutonium, and their order, may be quite different, or they may vanish.", "The magnetic order is undecided, since the lowest states are too close to rank with confidence."]}, "run_times": {"this_property": ["r²SCAN+rVV10 single point with electric field gradients (12 atoms, 120 k-points, spin-polarised): 41 s on 16 vCPUs (Intel Xeon).", "r²SCAN+rVV10 single point (12 atoms, 120 k-points, spin-polarised): 51 s on 16 vCPUs (Intel Xeon).", "Together these used 25 vCPU-minutes."]}}